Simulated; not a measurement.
{"formula": "MnNiAs6", "space_group": "C2/m", "property": "electric field gradients and quadrupole couplings", "method": {"name": "r²SCAN", "program": "our DFT code", "known_error": "In our tests on 74 crystals, none a known magnet or with a U, 83 quadrupole couplings lay typically 10% from the measured ones, but small ones can be far off, and in four salts with nearly degenerate d orbitals Fe's Mössbauer splittings were mostly 1.6 to 3 times too large."}, "notes": ["The gradients are for atoms at rest. Vzz is the tensor's principal value of largest size. A coupling is the size of eQVzz/h, for the isotope's tabulated quadrupole moment Q (Stone, IAEA, INDC(NDS)-0833, 2021). A site's number counts its element's sites in the structure's order.", "The gradient at Ni is less sure than the known error says. In our repeats of gradients over 0.3 × 10²¹ V/m² that passed our other checks, our DFT code's and VASP's sizes differed by over a quarter at 17 of 48 sites of Ni and 12 of 44 of Ir, against 4% of all others.", "The gradients are those of the magnetic state, whose order, uneven filling of the orbitals or slight distortion can give a site a gradient or an asymmetry that the structure's symmetry forbids. Where it makes a site's atoms differ, the largest is given. An NQR line leaves out the hyperfine field of that order, which would split it.", "The remaining notes are on the crystal's structure and ground state.", "r²SCAN can give a metal moments that are too large, or that the real one lacks, and can choose the wrong order."], "caution": "Some of these results are doubtful; see the notes after them.", "structure": {"cell": {"a": 11.842, "b": 8.405, "c": 8.417, "beta": 134.63}, "sites": [["Mn", "4e", 0.25, 0.25, 0], ["Ni", "4f", 0.25, 0.25, 0.5], ["As", "4i", 0.1557, 0, 0.5067], ["As", "4i", 0.1498, 0, 0.7968], ["As", "8j", -0.0025, 0.352, 0.6508], ["As", "8j", 0.1478, 0.1534, 0.151]], "relaxed_in": "r²SCAN", "starting_structure": "a calculated one from the Alexandria database"}, "values": {"sites": {"Mn": {"Vzz_1e21_V_per_m2": 1.13, "asymmetry": 0.39, "isotope": "55Mn", "quadrupole_coupling_size_MHz": 9.01, "highest_NQR_line_MHz": 2.63}, "Ni": {"Vzz_1e21_V_per_m2": -1.65, "asymmetry": 0.25, "isotope": "61Ni", "quadrupole_coupling_size_MHz": 6.46, "highest_NQR_line_MHz": 3.26}, "As1": {"Vzz_1e21_V_per_m2": -9.95, "asymmetry": 0.79, "Vzz_axis": "along b", "isotope": "75As", "quadrupole_coupling_size_MHz": 74.8, "highest_NQR_line_MHz": 41.1}, "As2": {"Vzz_1e21_V_per_m2": -15.5, "asymmetry": 0.63, "Vzz_axis": "along b", "isotope": "75As", "quadrupole_coupling_size_MHz": 117, "highest_NQR_line_MHz": 62.2}, "As3": {"Vzz_1e21_V_per_m2": -13.6, "asymmetry": 0.6, "Vzz_axis": "at 41° to its shortest bond (to Ni)", "isotope": "75As", "quadrupole_coupling_size_MHz": 102, "highest_NQR_line_MHz": 54.1}, "As4": {"Vzz_1e21_V_per_m2": -13.8, "asymmetry": 0.61, "Vzz_axis": "at 43° to its shortest bond (to Ni)", "isotope": "75As", "quadrupole_coupling_size_MHz": 104, "highest_NQR_line_MHz": 55.1}}}, "ground_state": {"method": "r²SCAN", "program": "our DFT code", "energy_above_hull_meV_per_atom": 30, "magnetic_order": "antiferromagnetic"}, "notes_on_the_results": {"notes": ["By Löwdin's projections, As2's p orbital along the axis of Vzz holds 1.33 electrons, and the two across it 1.09 each on average; As3's p orbital along the axis of Vzz holds 1.29 electrons, and the two across it 1.06 each on average; As4's p orbital along the axis of Vzz holds 1.28 electrons, and the two across it 1.06 each on average. These counts move charge from anions to cations, so they compare only between sites with like neighbours, and to about 0.03 electron. In our tests such counts followed large changes of a gradient, but not always those of about 10%.", "At Mn and Ni, a coarser mesh of k-points may change the gradient by up to a quarter, or by 0.04 × 10²¹ V/m² where it is small."]}, "run_times": {"this_property": ["Our DFT code, r²SCAN single point with electric field gradients, 2 runs (16 atoms, spin-polarised): 5.6 min (288 k-points) and 7.1 min (9×9×9 k-mesh) on 16 vCPUs (Intel Xeon).", "Our DFT code, r²SCAN single point (16 atoms, 288 k-points, spin-polarised): 5.5 min on 16 vCPUs (Intel Xeon).", "Together these used 4.8 vCPU-hours."]}}